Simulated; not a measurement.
{"formula": "Ti6VRh5", "space_group": "Cmmm", "property": "magnetic ground state among collinear orders", "method": {"name": "r²SCAN", "program": "dft", "known_error": "On metals of V to Ni other than oxides and halides in our tests, it told rightly whether a magnet has a net moment or is an antiferromagnet in 82 of 96, made strong magnets' net moments 14% too large on average, and gave moments to 13 of 22 that have no magnetic order. Its competing phases and elements may have used any of our builds. Put on one zero, their energies agreed within 0.13 meV per atom in nine of ten, but about one magnetic run in fifty ended in another state."}, "values": {"magnetic_order": "none", "kind_of_order_is_decided_in_this_method": true, "net_moment_μB_per_formula_unit": 0.0}, "structure": {"cell": {"a": 4.318, "b": 12.947, "c": 6.277}, "sites": [["Ti", "4k", 0, 0, 0.2448], ["Ti", "8n", 0, 0.3362, 0.2465], ["V", "2b", 0.5, 0, 0], ["Rh", "2c", 0.5, 0, 0.5], ["Rh", "4i", 0, 0.1686, 0], ["Rh", "4j", 0, 0.1672, 0.5]], "relaxed_in": "r²SCAN", "starting_structure": "a calculated one from the Alexandria database"}, "ground_state": {"method": "r²SCAN", "program": "dft", "energy_above_hull_meV_per_atom": 0}, "notes_on_the_results": {"notes": ["No lower state came from starting with parallel or opposed spins."]}}